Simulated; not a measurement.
{"formula": "NbSi2", "space_group": "P6_222", "property": "phonon-limited electrical resistivity", "method": {"name": "Harmonic phonons and their coupling to the electrons by linear response in r²SCAN, without spin–orbit coupling, and then the Boltzmann equation, whose result our own script scales to the converged plasma energy", "program": "dft", "known_error": "In our tests it gave 0.35 to 1.6 times the measured resistivities of 37 compounds, and typically 0.85 times."}, "notes": ["The mesh of phonons stands for a supercell 13 Å wide. The electrons' smearing of 0.4 eV, with which the phonons were calculated, can hide a weak charge-density wave.", "The resistivity that is given without an axis is the inverse of the conductivity's mean over directions, the mean free path is a mean too, and the plasma energy a root mean square.", "In our tests on 20 superconductors, λ in r²SCAN was typically 1.5 times the value inferred from experiment."], "structure": {"cell": {"a": 4.796, "c": 6.579}, "sites": [["Nb", "3c", 0.5, 0, 0], ["Si", "6i", 0.1584, 0.3168, 0]], "relaxed_in": "r²SCAN", "starting_structure": "a measured one from the Crystallography Open Database"}, "values": {"resistivity_300K_microohm_cm": 31, "resistivity_by_axis_300K_microohm_cm": {"a": 40, "c": 21}, "resistivity_rise_300K_percent_per_K": 0.41, "resistivity_77K_microohm_cm": 2.5, "resistivity_of_8nm_wire_along_best_of_three_axes_300K_microohm_cm": 34, "current_weighted_mean_free_path_300K_nm": 8.1, "drude_lifetime_300K_fs": 13, "electronic_thermal_conductivity_by_wiedemann_franz_300K_W_per_m_K": 24, "plasma_energy_eV": 3.5, "plasma_energy_by_axis_eV": {"a": 3.1, "c": 4.0}, "root_mean_square_fermi_speed_1e6_m_per_s": 0.45, "states_of_both_spins_at_fermi_level_per_eV_per_atom": 0.33, "electron_phonon_coupling_lambda": 0.36, "transport_electron_phonon_coupling": 0.34, "phonon_energy_below_which_half_of_the_transport_coupling_lies_meV": 28, "phonon_energy_below_which_half_of_the_resistivity_at_77K_lies_meV": 23}, "measured": ["Measured: plasma energy 2.3 eV (Drude fit to optical constants).", "Measured: plasma energy 2 eV (in the basal plane, optical).", "Measured: plasma energy 2.3 eV (along c, optical).", "Measured: plasma energy 2.3 eV (optical).", "Measured: resistivity 50.4 μΩ cm (hexagonal).", "Measured: resistivity 39.2 μΩ cm (CrSi2 type, single crystal, in the basal plane, 298 K).", "Measured: resistivity 22 μΩ cm (CrSi2 type, single crystal, along c, 298 K).", "Measured: resistivity 50 μΩ cm.", "Measured: resistivity 22.01 μΩ cm (single crystal, along c, 293 K)."], "ground_state": {"method": "r²SCAN", "program": "dft", "energy_above_hull_meV_per_atom": 0, "magnetic_order": "none"}, "notes_on_the_results": {"notes": ["In μΩ cm, the resistivity is 1207 times the transport coupling, λ_tr, over the square of the plasma energy in eV, times 0.89 for how fully 300 K excites the phonons, and times 1.01 for the rest: the current favours the states that scatter least, and the bands change within kT of the Fermi level. The rise with temperature and the value at 77 K are by Ziman's formula, which at 77 K lay 10 to 80% above the full Boltzmann equation in our tests.", "The wire is a square one along c, the best of three directions at right angles, whose walls scatter every electron diffusely. Wires in other directions may differ: in our two tests on cubic metals, they gave up to 7% more in NiAl, and about twice as much in ReO₃.", "The mean free path isn't scaled to the converged plasma energy, and its convergence with the mesh for the Fermi surface wasn't checked. With an eighth of the points on the mesh for the Fermi surface, the resistivity comes out 2% higher, and changes by up to 2% along single directions, and the wire's differs by 6%. The full mesh's density of states is within 3% of the converged one. The phonons' own mesh wasn't refined. The phonons were calculated directly at only some of the wavevectors that would double the primitive cell, so an instability there could be missed. They are only interpolated at q = (0.5, 0, 0) and q = (0.5, 0, 0.5) in the reciprocal axes of the cell that is given."]}, "run_times": {"this_property": ["r²SCAN single point, 2 runs (9 atoms): 5 s (100 k-points) and 12 s (968 k-points) on 4 vCPUs (AMD EPYC).", "r²SCAN relaxation (9 atoms, 384 k-points, 2 steps): 10 s on 4 vCPUs (AMD EPYC).", "r²SCAN DFPT electron–phonon coupling with its ground state, Boltzmann resistivity and Eliashberg equations (9 atoms, 486 k-points, 18-point q-mesh, 9,216-point fine k- and q-mesh): 43 min on 60 vCPUs (Intel Xeon).", "Together these used 43 vCPU-hours."]}}